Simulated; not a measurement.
{"formula": "PbGeS3", "space_group": "P2_1/c", "property": "refractive index and optical absorption", "method": {"name": "r²SCAN+rVV10 by independent particles, moved to HSE06's gap, without excitons, local fields, phonons or spin–orbit coupling", "program": "dft", "known_error": "In our tests on 54 crystals with direct gaps over 1.2 eV, it missed the refractive index measured below the gap by 3% on average, while Abbe numbers were about a quarter too high, and absorption near the edge was often only half the measured."}, "notes": ["Local fields would lower the index and the absorption most for light polarised perpendicular to its layers. In our tests on four layered semiconductors, that index less the one within the layers was 0.2 to 0.6 too high, so a large birefringence may be half the real one, and a small one many times too small or of the wrong sign. If p, d or f levels of Pb form a band edge, spin–orbit coupling mixes them, which can brighten a weak or forbidden transition, though not one that parity forbids, and can shrink the spread between polarisations.", "The onsets share the error of HSE06's gap. In our tests on 150 semiconductors to which it gave 1 to 4 eV, HSE06 missed the measured gap by 0.3 eV on average, and was up to about 1 eV too narrow in ionic ones.", "The remaining notes are on the crystal's structure and ground state.", "The gap in r²SCAN+rVV10 is typically 20 to 30% too narrow, by our tests."], "caution": "Some of these results are doubtful; see the notes after them.", "structure": {"cell": {"a": 7.247, "b": 10.397, "c": 6.853, "beta": 105.4}, "sites": [["Pb", "4e", 0.1389, 0.0809, 0.2805], ["Ge", "4e", 0.3187, 0.7055, 0.4916], ["S", "4e", 0.0573, 0.6785, 0.9135], ["S", "4e", 0.2312, 0.5064, 0.4135], ["S", "4e", 0.4862, 0.2187, 0.6902]], "relaxed_in": "r²SCAN+rVV10", "starting_structure": "a calculated one from the Materials Project"}, "values": {"refractive_index_at_long_wavelengths": 2.61, "electronic_permittivity": 6.82, "refractive_index_at_589_nm": 2.8, "refractive_index_at_589_nm_by_polarisation": {"at 41° from a": 2.78, "at 25° from c": 2.78, "along b": 2.85}, "birefringence_at_long_wavelengths": 0.048, "birefringence_at_589_nm": 0.073, "abbe_number": 11, "onset_of_direct_absorption_at_1_per_μm_eV": 3.0, "onset_above_band_gap_eV": 0.3, "onset_of_direct_absorption_at_10_per_μm_eV": 3.48, "direct_absorption_at_589_nm_per_μm": 0, "efficiency_of_an_ideal_solar_cell_0.5_μm_thick_by_direct_absorption_percent": 4.5}, "ground_state": {"method": "r²SCAN+rVV10", "program": "dft", "energy_above_hull_meV_per_atom": 0, "magnetic_order": "none"}, "notes_on_the_results": {"notes": ["Every transition is moved up by 0.59 eV, which makes the least direct gap 2.88 eV, as in HSE06. The band gap in HSE06 is 2.70 eV, and without phonons nothing is absorbed between the two.", "The transition across r²SCAN+rVV10's least direct gap, at Γ, is weak: its Kane energy 2|p|²/m is 0.21 eV, as a mean over polarisations. That is summed over the 2 transitions within about 0.03 eV of the lowest. The first transition at that point whose mean Kane energy is 1 eV or more lies 1.28 eV higher.", "Some polarisation reaches 1 per μm at 2.91 eV, and at 3.04 eV all of them do, a spread of 0.13 eV. The first polarisation lies at 18° from c and the last at 51° from c, 69° apart.", "Up to 10 eV, the mean ε₂, smoothed, has a peak of 12 at 5.1 eV.", "Sunlight (AM1.5G) offers 4.0 mA/cm² above the band gap of 2.70 eV, of which a film 500 nm thick on a mirror, with no reflection at its front, absorbs 2.1 by direct transitions. With only the radiative loss of a perfect absorber with that gap, a film's efficiency would be 4.5%.", "Spin–orbit coupling, which is left out, narrows the least direct gap by 0.23 eV, and may move the onsets by as much. The Abbe number would be lower, with the edge so near to blue light.", "The remaining notes are on the crystal's structure and ground state.", "Learned potentials relaxed some other structures of this formula and put them higher, and DFT didn't calculate them, so one may still be lower."]}, "run_times": {"this_property": ["HSE06 single point with band energies (20 atoms, 24 k-points, bands at 4 k-points): 34 s on 32 vCPUs (AMD EPYC).", "r²SCAN+rVV10 single point with independent-particle optics, 2 runs (20 atoms, 40 k-points): 29 s (1 k-point for the optics, 35 empty bands) and 9.0 min (91 empty bands) on 16 vCPUs (AMD EPYC).", "Together these used 2.8 vCPU-hours."]}}